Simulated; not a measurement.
{"what": "The least recoil energy that knocks O off a surface, as in sputtering and in the ion step of plasma atomic layer etching", "surface": "bare cubic TaN(100), then modified (N replaced by O: 2 in the cell, or 2.6 per nm²)", "kick": "It's given to the O atom, along the outward normal.", "series": "Other records change the material, its ending, the modifier, its coverage, the kicked atoms or the angle.", "method": "Born–Oppenheimer molecular dynamics in plane-wave PAW DFT, with r²SCAN in VASP, a cutoff of 400 eV and no dipole correction. It has a shifted 2×2 mesh, Gaussian smearing of 0.2 eV, whose free energy it follows, and the PAW files N, O and Ta_pv.", "search": "The kicked atoms are given one common velocity, and the rest start still, at 0 K. Velocity Verlet moves them on VASP's forces, with no thermostat and a time step that keeps each move under about 0.1 Å. As bonds stretch, the electrons are solved again from spin-polarised starts, and a lower state is taken. A trial near the threshold then goes back to about where that state became the lower. The energy that it still gains is added to the outward motion of the kicked atoms and their ligands. A trial ends once the leading atom has turned back, or has come clear, with whatever it carries, by 2.5 Å more than the covalent radii's sum and at least 4 Å, or by 0.8 Å less once it's over the whole slab and pulled by under 0.2 eV/Å. One that does neither in 1.6 ps or 700 steps, or that nears the slab's next image, counts as not leaving. One that is clear counts as leaving if it has energy to spare. That is its kinetic energy along the normal, less the binding that remains and the numerical drift of the total energy, of which a hot molecule, or one with atoms that weren't kicked, is charged only its rise's share. The binding comes from the slab and the fragment calculated apart, each neutral and as it stands. Kicks are tried until one that takes it off and one that doesn't lie within 6%. That assumes that a stronger kick never does less, which can fail where the atom runs into others or can take them with it. Where that seemed likely, a weaker kick was tried too.", "limits": "This is one site and one direction, and counts only the first flight. What leaves is taken to be neutral, and the electrons stay in their lowest state that was found. Their total spin is free to change, which a real flight may be too quick for, and would then cost more. There are no vibrations, which would spread the threshold, and no spin–orbit coupling, which would lower it for a heavy open-shell atom. It isn't the ion energy at which sputtering begins, since an ion passes on only part of its energy, and that has to be turned outwards.", "check_against_measurements": "Three thresholds in r²SCAN were checked against electron-beam damage. A threshold's largest part is the energy to free an atom, which was checked by 24 elements' cohesive energies, without zero-point or spin–orbit terms. In r²SCAN those are a mean of 0.36 eV (6%) off, and the differences between elements 0.51 eV (25%), of which 94% have the right sign. The three thresholds meet the marks that were set beforehand, and those differences miss theirs, of 20%. Neither check has a surface of this sort, so it's unchecked.", "slab": "Ta₃₂N₃₀O₂, over 77 Å². The slab was cut from the bulk crystal, with 4 atomic layers. The lowest 2 are held at the bulk's places. The modified layer is the lowest, in r²SCAN+rVV10 in our DFT code, of those that learned potentials proposed after 6,262 trial structures. A plasma leaves a layer that is less ordered, and often thicker. A search found a rearranged form of the unmodified surface that r²SCAN+rVV10 puts 0.93 eV a cell lower, which wasn't used. Its lattice is r²SCAN+rVV10's, from our DFT code. Its free atoms were relaxed in r²SCAN in VASP, to a largest force of 0.02 eV/Å.", "threshold_in_r²SCAN": {"eV": 8.96, "between_eV": [8.923, 9.414], "found": "where the spare energy vanishes, by interpolation", "the_O_leaves_just_above_it_as": "O", "ratio_to_the_frozen_removal_energy": 1.03}, "the_kicked_atoms": {"about": "In r²SCAN, before the kick. Bonds are judged by distance, up to 1.25 times the covalent radii's sum, but none is counted between a compound's cations, and only one for an H on a non-metal. Bader's charges scatter by about 0.1 e between like atoms.", "kicked_mass_Da": 16.0, "depth_of_the_O_under_the_highest_atom_Å": 0.0, "bonds_to_the_rest_Å": {"O–Ta": [1.72]}, "Bader_charges_e": {"the_kicked_O": -0.93, "mean_of_the_atoms_that_hold_it": {"Ta": 2.43}}}, "frozen_removal_energy": {"about": "The energy to take the kicked atoms far away with every atom frozen, theirs and the slab's, as single points on the r²SCAN structure. The slab and the free atoms are each neutral, and each the lowest that a few starting spins led to. The other methods start from r²SCAN's electronic states, and only rVV10 has long-range dispersion. Nothing relaxes, so it's more than a desorption energy.", "eV": {"r²SCAN": 8.68, "r²SCAN+rVV10": 8.72, "PBEsol": 9.19, "RPBE": 8.45}, "the_methods": "agree that it costs energy", "spread_eV": 0.75, "spread_%_of_r²SCAN's": 8.6, "moments_in_r²SCAN_μB": {"free O": 2, "the slab that is left": 0.17}}, "trials_in_r²SCAN": [{"kick_eV": 8.923, "outcome": "O comes clear, but would fall back", "after_fs": 80, "steps_calculated": 38, "highest_rise_Å": 2.9, "kinetic_energy_along_the_normal_eV": 0.21, "binding_that_remains_eV": 0.24, "spare_eV": -0.03, "gained_by_changes_of_spin_state_eV": 0.55, "drift_of_the_total_energy_%_of_the_kick": -0.1}, {"kick_eV": 9.414, "outcome": "O leaves", "after_fs": 58, "steps_calculated": 32, "highest_rise_Å": 2.8, "kinetic_energy_along_the_normal_eV": 0.77, "binding_that_remains_eV": 0.42, "spare_eV": 0.31, "gained_by_changes_of_spin_state_eV": 0.92, "drift_of_the_total_energy_%_of_the_kick": 0.5}, {"kick_eV": 12.59, "outcome": "O leaves", "after_fs": 33, "steps_calculated": 31, "highest_rise_Å": 2.76, "kinetic_energy_along_the_normal_eV": 4.19, "binding_that_remains_eV": 0.28, "spare_eV": 3.89, "gained_by_changes_of_spin_state_eV": 0.02, "drift_of_the_total_energy_%_of_the_kick": 0.2}], "least_energy_of_a_particle_that_could_give_the_kick": {"about": "By the kinematics of one elastic head-on collision, from the r²SCAN threshold. They hold only for one direct hit from behind the atom, as by an electron that has crossed a thin foil, and aren't thresholds for a plasma's ions.", "an_ion_eV": {"He": 14.0, "Ne": 9.08, "Ar": 11.0, "Kr": 16.6, "Xe": 23.1}, "an_electron_keV": 61.6}, "tests_of_the_method": {"The frozen removal energy in r²SCAN on a shifted 4×4 mesh": {"eV": 8.56, "difference_eV": -0.13, "difference_%": -1.5}}, "structure": {"about": "In Å, with atoms counted from 0.", "cell": [[8.774, 0.0, 0.0], [0.0, 8.774, 0.0], [0.0, 0.0, 22.8]], "symbols": ["Ta", "Ta", "Ta", "Ta", "Ta", "Ta", "Ta", "Ta", "N", "N", "N", "N", "N", "N", "N", "N", "Ta", "Ta", "Ta", "Ta", "Ta", "Ta", "Ta", "Ta", "N", "N", "N", "N", "N", "N", "N", "N", "Ta", "Ta", "Ta", "Ta", "Ta", "Ta", "Ta", "Ta", "N", "N", "N", "N", "N", "N", "Ta", "Ta", "Ta", "Ta", "Ta", "Ta", "Ta", "Ta", "N", "N", "N", "N", "N", "N", "N", "N", "O", "O"], "positions": [[2.194, 4.387, 2.0], [4.387, 6.581, 2.0], [2.194, 0.0, 2.0], [4.387, 2.194, 2.0], [6.581, 4.387, 2.0], [0.0, 6.581, 2.0], [6.581, 0.0, 2.0], [0.0, 2.194, 2.0], [4.387, 4.387, 2.0], [6.581, 6.581, 2.0], [4.387, 0.0, 2.0], [6.581, 2.194, 2.0], [0.0, 4.387, 2.0], [2.194, 6.581, 2.0], [0.0, 0.0, 2.0], [2.194, 2.194, 2.0], [4.387, 4.387, 4.194], [6.581, 6.581, 4.194], [4.387, 0.0, 4.194], [6.581, 2.194, 4.194], [0.0, 4.387, 4.194], [2.194, 6.581, 4.194], [0.0, 0.0, 4.194], [2.194, 2.194, 4.194], [6.581, 4.387, 4.194], [0.0, 6.581, 4.194], [6.581, 0.0, 4.194], [0.0, 2.194, 4.194], [2.194, 4.387, 4.194], [4.387, 6.581, 4.194], [2.194, 0.0, 4.194], [4.387, 2.194, 4.194], [6.344, 4.387, 6.455], [-0.064, 6.58, 6.574], [6.344, 0.0, 6.455], [-0.064, 2.193, 6.574], [2.335, 4.387, 6.402], [4.301, 6.581, 6.413], [2.335, 0.0, 6.402], [4.301, 2.194, 6.413], [-0.015, 4.387, 6.42], [2.118, 6.581, 6.45], [-0.015, -0.001, 6.421], [2.118, 2.193, 6.45], [6.508, 6.58, 6.378], [6.508, 2.193, 6.378], [0.016, 4.388, 8.471], [2.227, 6.581, 9.145], [0.016, 0.001, 8.472], [2.227, 2.194, 9.145], [4.45, 4.387, 8.446], [6.75, 6.581, 8.458], [4.45, 0.0, 8.446], [6.75, 2.194, 8.458], [2.207, 4.387, 8.599], [4.387, 2.194, 8.592], [6.609, 4.387, 8.8], [0.121, 6.581, 8.834], [6.609, 0.0, 8.8], [0.121, 2.194, 8.834], [4.387, 6.581, 8.592], [2.207, 0.0, 8.599], [2.346, 6.582, 10.864], [2.346, 2.195, 10.864]], "held_atoms": [0, 1, 2, 3, 4, 5, 6, 7, 8, 9, 10, 11, 12, 13, 14, 15, 16, 17, 18, 19, 20, 21, 22, 23, 24, 25, 26, 27, 28, 29, 30, 31], "kicked_atoms": [62], "direction_of_the_kick": [0, 0, 1], "moves_of_over_0.2_Å_by_the_end_of_the_trial_at_9.414_eV": {"N 57": [0.0, 0.0, 0.2], "O 62": [-0.12, 0.0, 2.8]}}, "run_times": ["r²SCAN relaxation in VASP (64 atoms): 1,254 s on 32 vCPUs (Intel Xeon).", "single point in VASP (r²SCAN), 7 runs (63 to 64 atoms): 165 to 6,135 s each on 32 vCPUs (AMD EPYC, Intel Xeon).", "single points of a free atom or molecule in VASP, in several spin states (r²SCAN) (1 atoms): 37 s on 16 vCPUs (AMD EPYC).", "a leg of a r²SCAN trajectory in VASP, 9 runs (64 atoms): 2,145 to 7,500 s each on 32 vCPUs (AMD EPYC, Intel Xeon).", "single points in VASP (r²SCAN, r²SCAN+rVV10, PBEsol, RPBE), 2 runs (63 to 64 atoms): 444 to 747 s each on 32 vCPUs (Intel Xeon).", "single points of a free atom or molecule in VASP, in several spin states (r²SCAN, r²SCAN+rVV10, PBEsol, RPBE) (1 atoms): 45 s on 16 vCPUs (AMD EPYC).", "r²SCAN single point in VASP, with Bader's charges by critic2 (64 atoms): 196 s on 32 vCPUs (AMD EPYC)."]}